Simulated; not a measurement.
{"formula": "AsTe", "space_group": "Fm-3m", "property": "orbital make-up of the electronic states", "method": {"name": "r²SCAN+rVV10, with Löwdin's projections of the states", "program": "our DFT code", "known_error": "In our tests on 61 crystals, our DFT code and VASP agreed within 0.05 eV on a centre and 1 point on a share nine times in ten, but another choice of orbitals often changes a share by 10 to 60% of itself, and typically moves a centre by 0.1 eV, or by 0.3 for an early metal's d and 0.7 for a metal's p."}, "notes": ["Our DFT code projects the states on free atoms' orbitals, made orthogonal by Löwdin's method, and our own script averages over energy, so counts and shares are approximate.", "A shell's centre is the mean energy of the middle 80% of its filled states, over all its element's atoms, and its marks are the means around their 10% and 90% points. Its count includes its share of the bonds, so a formally empty shell has one too.", "Energies are from the Fermi level, and states are counted down to −17 eV. A shell may have gaps between its marks, so its centre is a mean and needn't be a level. Weight in a distant band can pull a mark far out, and the centre too.", "Densities of states are of both spins, and are converged to about 5%, except beside narrow peaks and in dips. Those at the Fermi level are averaged over about 0.1 eV, so beside a steep edge they take in its tail.", "The rest of the states lies in shells that aren't named, such as most elements' outer s, or in no orbital, as between the atoms.", "These states are calculated without spin–orbit coupling, which would split Te 5p.", "The remaining notes are on the crystal's structure and ground state.", "A real form can lie above another if it is made at high pressure or temperature. DFT can also misrank two forms, as r²SCAN puts rutile above anatase, and hcp Co above bcc."], "caution": "The crystal's structure or ground state is in some doubt; see the notes after the results.", "structure": {"cell": {"a": 5.875}, "sites": [["As", "4a", 0, 0, 0], ["Te", "4b", 0.5, 0.5, 0.5]], "relaxed_in": "r²SCAN+rVV10", "starting_structure": "a calculated one from the Materials Project"}, "values": {"filled_shells": {"As 4s": {"electrons_per_atom": 1.9, "centre_eV": -10.81, "lower_mark_eV": -13.6, "upper_mark_eV": -4.5}, "As 4p": {"electrons_per_atom": 3.3, "centre_eV": -3.57, "lower_mark_eV": -8.6, "upper_mark_eV": -0.5}, "Te 5s": {"electrons_per_atom": 1.9, "centre_eV": -11.79, "lower_mark_eV": -13.9, "upper_mark_eV": -6.4}, "Te 5p": {"electrons_per_atom": 3.9, "centre_eV": -3.74, "lower_mark_eV": -8.2, "upper_mark_eV": -1.3}}, "states_at_the_fermi_level_per_eV_per_atom": 0.48, "mean_states_per_eV_per_atom_in_ranges_from_the_fermi_level": {"−1.5 to 0 eV": 0.4, "−0.3 to 0 eV": 0.51, "0 to 0.3 eV": 0.48, "0 to 1.5 eV": 0.47}, "shares_at_the_fermi_level_percent": {"As 4p": 58, "Te 5p": 30, "Te 5s": 6, "As 4s": 3, "the rest": 3}, "states_at_the_fermi_level_per_eV_per_atom_of_its_element": {"As 4s": 0.031, "As 4p": 0.55, "Te 5s": 0.055, "Te 5p": 0.29}}, "ground_state": {"method": "r²SCAN+rVV10", "program": "our DFT code", "energy_above_hull_meV_per_atom": 125, "magnetic_order": "none"}, "notes_on_the_results": {"notes": ["Within 1.5 eV of the Fermi level the density of states, per eV and atom and averaged over about 0.1 eV, is highest (0.60) at −0.50 eV. Within 1.5 eV of the Fermi level it is lowest (0.10) at −1.15 eV.", "The remaining notes are on the crystal's structure and ground state.", "Another structure of this formula, one built by analogy with a form of SbTe, in space group P-3m1, whose strongest bonds, judged by their lengths, form layers, lies 88 meV per atom below the crystal."]}, "run_times": {"this_property": ["Our DFT code, r²SCAN+rVV10 single point with density of states (2 atoms, 11×11×11 k-mesh, 19×19×19 k-mesh for the density of states): 11 s on 4 vCPUs (Intel Xeon)."]}}